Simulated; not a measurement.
{"formula": "BaIn2Te2S2", "space_group": "Cccm", "property": "electronic permittivity and Born charges", "method": {"name": "HSE06 perturbation theory, with the ions held, on the structure from r²SCAN+rVV10", "program": "dft", "known_error": "In our tests of HSE06 on 19 crystals without moments, the electronic permittivity was typically 2% from the measured one, and at worst 35% too low."}, "notes": ["The indices and the reflectance, at normal incidence, hold well below the gap and above the vibrations, and the polarisability is by Clausius and Mossotti's relation. A single permittivity is a mean over directions, and the single index and the reflectance follow from the mean electronic permittivity. The principal indices are listed lowest first, and the birefringence is their spread.", "Tensors have x along a and y in the plane of a and b, and a Born tensor is that of the atom at its site's listed position, with a row for each direction of the field.", "The structure's stability wasn't tested in HSE06.", "The values leave out spin–orbit coupling.", "The remaining notes are on the crystal's structure and ground state.", "The gap in r²SCAN+rVV10 is typically 20 to 30% too narrow, by our tests."], "caution": "Some of these results are doubtful; see the notes after them.", "values": {"electronic_permittivity": 5.91, "refractive_index": 2.43, "principal_refractive_indices": [2.134, 2.485, 2.644], "birefringence": 0.509, "reflectance_below_the_gap": 0.174, "electronic_polarisability_Å3_per_formula_unit": 34.6, "electronic_permittivity_tensor": [[6.99, 0, 0], [0, 4.56, 0], [0, 0, 6.18]], "born_charges_e": [{"site": "Ba", "mean": 2.71, "tensor": [[2.03, 0, 0], [0, 3.27, 0], [0, 0, 2.84]]}, {"site": "In", "mean": 2.79, "tensor": [[3.81, 0.17, 0], [0.05, 1.75, 0], [0, 0, 2.82]]}, {"site": "Te", "mean": -1.79, "tensor": [[-1.94, -0.25, 0], [-0.37, -1.29, 0], [0, 0, -2.14]]}, {"site": "S", "mean": -2.36, "tensor": [[-2.88, -0.09, 0], [-0.3, -2.09, 0], [0, 0, -2.1]]}]}, "structure": {"cell": {"a": 6.949, "b": 11.672, "c": 11.505}, "sites": [["Ba", "4a", 0, 0, 0.25], ["In", "8l", 0.015, 0.2716, 0], ["Te", "8k", 0.25, 0.25, 0.3182], ["S", "8l", 0.2159, 0.0892, 0]], "relaxed_in": "r²SCAN+rVV10", "starting_structure": "a calculated one, made by putting other elements into a structure from the Materials Project or the Crystallography Open Database and relaxing it with the learned potential PET-OMat"}, "ground_state": {"method": "r²SCAN+rVV10", "program": "dft", "energy_above_hull_meV_per_atom": 46, "magnetic_order": "none"}, "notes_on_the_results": {"notes": ["Those differ slightly, which adds to the error of any difference between the runs, and can by itself fail a check.", "The field's first k-mesh was too coarse, so HSE06's response is from a finer one."]}, "run_times": {"this_property": ["HSE06 single point (14 atoms, 16 k-points): 16 s on 16 vCPUs (AMD EPYC).", "HSE06 DFPT permittivity and Born charges with their ground state (14 atoms, 16 k-points): 21 min on 32 vCPUs (AMD EPYC).", "r²SCAN DFPT permittivity and Born charges with their ground state (14 atoms, 16 k-points): 99 s on 16 vCPUs (AMD EPYC).", "r²SCAN DFPT permittivity and Born charges with their ground state (14 atoms, 32 k-points, further k-points of its own for the field's response): 57 s on 16 vCPUs (AMD EPYC).", "HSE06 DFPT permittivity and Born charges with their ground state (14 atoms, 63 k-points, further k-points of its own for the field's response): 2.6 min on 32 vCPUs (AMD EPYC).", "Together these used 13 vCPU-hours."]}}